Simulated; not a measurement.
{"formula": "CrTaO4", "space_group": "P2_1/c", "property": "band gap", "method": {"name": "HSE06, without phonons or spin–orbit coupling, but for the values that name the coupling", "program": "dft", "known_error": "In our tests on 44 magnetic insulators of 3d metals, HSE06 missed the measured gap, mostly an edge of absorption, by 0.7 eV on average, and was usually too wide."}, "notes": ["Whether the gap is direct is judged in the zone of the magnetic cell, which is twice as large as the crystal's primitive cell and folds its bands.", "Excitations within a partly filled d shell can absorb light far below this gap.", "That is with the moments along c, and is only an estimate, since a magnet's band edges may be other states in the two methods.", "The remaining notes are on the crystal's structure and ground state.", "r²SCAN+U can choose the wrong magnetic order, or give one to a crystal that really has none."], "caution": "The crystal's structure or ground state is in some doubt; see the notes after the results.", "structure": {"cell": {"a": 5.535, "b": 4.677, "c": 5.561, "beta": 114.28}, "sites": [["Cr", "2a", 0, 0, 0], ["Ta", "2d", 0.5, 0, 0.5], ["O", "4e", 0.1574, 0.1951, 0.3551], ["O", "4e", 0.3509, 0.6952, 0.6539]], "relaxed_in": "r²SCAN+U (U = 1 eV on Cr)", "starting_structure": "a calculated one from the Alexandria database"}, "values": {"band_gap_eV": 3.48, "gap_type": "indirect", "least_direct_gap_eV": 3.53, "band_gap_with_spin_orbit_eV": 3.47, "sizes_of_the_largest_moments_within_atomic_spheres_μB": {"Cr": 2.48}}, "measured": ["Measured on CrTaO4 (alloy, P42/mnm): band gap 2.82 eV (UV-vis diffuse reflectance)."], "ground_state": {"method": "r²SCAN+U", "program": "dft", "energy_above_hull_meV_per_atom": 13, "band_gap_eV": 2.18, "band_gap_with_spin_orbit_eV": 2.16, "magnetic_order": "antiferromagnetic"}, "notes_on_the_results": {"notes": ["The gap with spin–orbit coupling is HSE06's, less the 0.01 eV that the coupling takes from the gap in r²SCAN+U on this structure.", "The remaining notes are on the crystal's structure and ground state.", "The crystal lies 13 meV per atom above another structure of this formula, one from the Materials Project in space group I4_1md."]}, "run_times": {"this_property": ["HSE06 single point with band energies (24 atoms, 24 k-points, bands at 5 k-points, spin-polarised): 55 s on 16 vCPUs (AMD EPYC)."]}}